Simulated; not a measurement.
{"formula": "TiMn2Pt3", "space_group": "Cmmm", "property": "plasma frequency and Fermi velocity", "method": {"name": "r²SCAN", "program": "The DFT code and BoltzTraP2 26.3.1", "known_error": "In our tests on 28 metals, its plasma frequencies missed the measured ones by 13% in the median and were mostly too high, most of all in the magnets Fe and FeSn, at 1.7 and 2.6 times the measured."}, "notes": ["BoltzTraP2 interpolated the bands from 509 irreducible k-points. The sums over the Fermi surface are at 300 K, without spin–orbit coupling. The plasma frequency is Drude's, unscreened. All electrons are taken to have one mean free path λ, which isn't calculated. Correlations that make electrons heavier are left out.", "These are the figures of the magnetic order that is given, and can change much with that order.", "The remaining notes are on the crystal's structure and ground state.", "A non-collinear magnetic order, of which none was calculated, may be lower.", "r²SCAN can give a metal moments that are too large, or that the real one lacks, and can choose the wrong order.", "r²SCAN's large moments on Mn made several metals' volumes over 5% too large in our tests."], "structure": {"cell": {"a": 4.01, "b": 12.055, "c": 7.424}, "sites": [["Ti", "4i", 0, 0.3346, 0], ["Mn", "2a", 0, 0, 0], ["Mn", "2d", 0, 0, 0.5], ["Mn", "4j", 0, 0.3356, 0.5], ["Pt", "4l", 0, 0.5, 0.2498], ["Pt", "8n", 0, 0.166, 0.2496]], "relaxed_in": "r²SCAN", "starting_structure": "a calculated one from the Alexandria database"}, "values": {"plasma_frequency_eV": 3.79, "rms_fermi_velocity_1e5_m_per_s": 4.15, "resistivity_times_mean_free_path_1e-16_ohm_m2": 16.0, "lowest_plasma_frequency_eV": 3.3, "highest_plasma_frequency_eV": 4.51, "resistivity_times_mean_free_path_along_best_axis_1e-16_ohm_m2": 12.1, "resistivity_times_mean_free_path_along_worst_axis_1e-16_ohm_m2": 20.5, "spin_polarisation_of_current_percent": -4}, "ground_state": {"method": "r²SCAN", "program": "dft", "energy_above_hull_meV_per_atom": 20, "magnetic_order": "ferrimagnetic"}, "notes_on_the_results": {"notes": ["The plasma frequency is 4.51 eV along c, 3.45 along a and 3.30 along b, with a root mean square of 3.79.", "The resistivity times λ is 12.1 × 10⁻¹⁶ Ω m² along c, 17.9 along a and 20.5 along b, with a harmonic mean of 16.0.", "The mean plasma frequency is 2.63 eV for the majority spin and 2.74 eV for the minority spin, which add in squares. In these sums the two spins have 0.34 and 0.13 states per eV and atom, with root-mean-square velocities of 3.39 and 5.67 × 10⁵ m/s. With one relaxation time, the current's spin polarisation is 4%, in favour of the minority spin."]}, "run_times": {"this_property": ["r²SCAN single point with band energies, 6 runs (12 atoms, 480 k-points, spin-polarised): from 30 s (bands at 204 k-points) to 85 s (bands at 320 k-points) on 16 vCPUs (Intel Xeon), summing to 5.7 min.", "BoltzTraP2, band interpolation and Boltzmann transport, 3 runs (12 atoms, 15 bands): from 10 s (83 irreducible k-points) to 24 s (509 irreducible k-points) on 4 vCPUs (AMD EPYC), summing to 47 s.", "Together these used 94 vCPU-minutes."]}}